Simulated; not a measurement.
{"formula": "Li4Y3VO8", "space_group": "C2", "property": "electric field gradients and quadrupole couplings", "method": {"name": "r²SCAN+U (U = 1 eV on V)", "program": "dft", "known_error": "In our tests on 74 crystals, none a known magnet or with a U, 83 quadrupole couplings lay typically 10% from the measured ones, but small ones can be far off, and in four salts with nearly degenerate d orbitals Fe's Mössbauer splittings were mostly 1.6 to 3 times too large."}, "notes": ["The gradients are for atoms at rest. Vzz is the tensor's principal value of largest size. A coupling is the size of eQVzz/h, for the isotope's tabulated quadrupole moment Q (Stone, IAEA, INDC(NDS)-0833, 2021). A site's number counts its element's sites in the structure's order.", "The gradients are those of the magnetic state, whose order, uneven filling of the orbitals or slight distortion can give a site a gradient or an asymmetry that the structure's symmetry forbids. Where it makes a site's atoms differ, the largest is given. An NQR line leaves out the hyperfine field of that order, which would split it.", "The remaining notes are on the crystal's structure and ground state.", "In our tests on oxides, the gap in r²SCAN with a U missed measured ones by 0.5 eV on average, and was about as often too wide as too narrow.", "r²SCAN+U can choose the wrong magnetic order, or give one to a crystal that really has none.", "With a U, an order of the d orbitals can distort a crystal far more than it really does."], "caution": "Some of these results are doubtful; see the notes after them.", "structure": {"cell": {"a": 9.931, "b": 6.136, "c": 6.152, "beta": 91.8}, "sites": [["Li", "2a", 0, 0, 0], ["Li", "2b", 0, 0.5148, 0.5], ["Li", "4c", 0.209, 0.2263, 0.773], ["Y", "2a", 0, 0.5126, 0], ["Y", "4c", 0.2486, 0.2454, 0.2627], ["V", "2b", 0, 0.0038, 0.5], ["O", "4c", 0.0115, 0.2428, 0.2567], ["O", "4c", 0.0197, 0.7576, 0.7342], ["O", "4c", 0.2048, 0.0206, 0.5227], ["O", "4c", 0.2262, 0.4906, 0.9928]], "relaxed_in": "r²SCAN+U (U = 1 eV on V)", "starting_structure": "a calculated one from the Materials Project"}, "values": {"sites": {"Li1": {"Vzz_1e21_V_per_m2": 0.25, "asymmetry": 0.53, "isotope": "7Li", "quadrupole_coupling_size_MHz": 0.239, "highest_NQR_line_MHz": 0.125}, "Li2": {"Vzz_1e21_V_per_m2": 0.37, "asymmetry": 0.28, "isotope": "7Li", "quadrupole_coupling_size_MHz": 0.354, "highest_NQR_line_MHz": 0.179}, "Li3": {"Vzz_1e21_V_per_m2": -0.2, "asymmetry": 0.66, "isotope": "7Li", "quadrupole_coupling_size_MHz": 0.198, "highest_NQR_line_MHz": 0.106}, "Y1": {"Vzz_1e21_V_per_m2": -3.74, "asymmetry": 0.21}, "Y2": {"Vzz_1e21_V_per_m2": 7.79, "asymmetry": 0.33}, "V": {"Vzz_1e21_V_per_m2": 7.51, "asymmetry": 0.6, "Vzz_axis": "at 57° to its shortest bond (to O)", "isotope": "51V", "quadrupole_coupling_size_MHz": 9.45, "highest_NQR_line_MHz": 1.95}, "O1": {"Vzz_1e21_V_per_m2": -0.99, "asymmetry": 0.41, "isotope": "17O", "quadrupole_coupling_size_MHz": 0.615, "highest_NQR_line_MHz": 0.179}, "O2": {"Vzz_1e21_V_per_m2": -1.46, "asymmetry": 0.49, "isotope": "17O", "quadrupole_coupling_size_MHz": 0.906, "highest_NQR_line_MHz": 0.261}, "O3": {"Vzz_1e21_V_per_m2": -3.68, "asymmetry": 0.73, "isotope": "17O", "quadrupole_coupling_size_MHz": 2.28, "highest_NQR_line_MHz": 0.63}, "O4": {"Vzz_1e21_V_per_m2": 1.71, "asymmetry": 1.0, "isotope": "17O", "quadrupole_coupling_size_MHz": 1.06, "highest_NQR_line_MHz": 0.281}}}, "ground_state": {"method": "r²SCAN+U", "program": "dft", "energy_above_hull_meV_per_atom": 64, "magnetic_order": "antiferromagnetic"}, "notes_on_the_results": {"notes": ["By Löwdin's projections, V's d orbitals hold 3.25 electrons, and dxy + dx²−y² − (dxz + dyz)/2 − dz² is +0.46, with z along the axis of Vzz. These counts move charge from anions to cations, so they compare only between sites with like neighbours, and to about 0.03 electron. A positive imbalance makes Vzz more positive, but uneven p orbitals, which aren't counted, often outweigh it.", "Where the asymmetry is near 1, Vzz's sign and axis say little.", "The remaining notes are on the crystal's structure and ground state.", "The crystal's relaxation began in space group C222 with 16 atoms in the primitive cell, and didn't keep that symmetry.", "Another structure of this formula, one from the Materials Project in space group P1, lies 5 meV per atom below the crystal.", "The electrons with a U may settle in several states, and this is the lowest that a search found in this cell."]}, "run_times": {"this_property": ["r²SCAN+U single point with electric field gradients (32 atoms, 120 k-points, spin-polarised): 2.7 min on 16 vCPUs (Intel Xeon).", "r²SCAN+U single point (32 atoms, 120 k-points, spin-polarised): 4.1 min on 16 vCPUs (Intel Xeon).", "Together these used 1.8 vCPU-hours."]}}